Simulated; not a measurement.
{"formula": "AgTe", "space_group": "Pnma", "property": "band gap under pressure", "method": {"name": "r²SCAN+rVV10, from cells of slightly less and more volume with the shape and atoms relaxed, at 0 K", "program": "dft", "known_error": "In our tests of r²SCAN on nine mostly stiff crystals without moments, the gap's dE/d ln V was on average 1.0 eV from the measured one and its dE/dP 7 meV per GPa, though a soft crystal's error per GPa can be many times that."}, "notes": ["The slopes leave out spin–orbit coupling, which can change them.", "The remaining notes are on the crystal's structure and ground state.", "r²SCAN+rVV10 puts Cu's and Ag's filled d levels too high, so such a compound's gap is typically 0.6 to 1.1 eV too narrow, and can close."], "caution": "Some of these results are doubtful; see the notes after them.", "structure": {"cell": {"a": 19.889, "b": 8.941, "c": 4.656}, "sites": [["Ag", "4c", 0.0578, 0.25, 0.2099], ["Ag", "4c", 0.3457, 0.25, 0.2155], ["Ag", "8d", 0.0688, 0.4959, 0.6086], ["Te", "4c", 0.2402, 0.25, 0.8109], ["Te", "4c", 0.4746, 0.25, 0.7993], ["Te", "8d", 0.1586, 0.0226, 0.0692]], "relaxed_in": "r²SCAN+rVV10", "starting_structure": "a calculated one from the Materials Project"}, "values": {"gap_slope_with_pressure_meV_per_GPa": -18.0, "gap_slope_with_log_volume_eV": 0.67, "least_direct_gap_slope_with_log_volume_eV": -0.38, "hydrostatic_bulk_modulus_GPa": 37.2}, "ground_state": {"method": "r²SCAN+rVV10", "program": "dft", "energy_above_hull_meV_per_atom": 8, "band_gap_eV": 0.54, "band_gap_with_spin_orbit_eV": 0.49, "magnetic_order": "none"}, "notes_on_the_results": {"notes": ["With 2% less and more volume (steps of 0.02 in ln V), and the shape and atoms relaxed, the pressure changes by +0.76 and −0.72 GPa, which is a bulk modulus of 37.2 GPa. Each 1% of volume changes a by 0.15%, b by 0.15% and c by 0.70%.", "The r²SCAN+rVV10 gap changes by −16 meV when squeezed and by +11 meV when stretched, so dE/d ln V is 0.67 eV and dE/dP is −18.0 meV per GPa.", "The least direct gap changes by +6 meV when squeezed and by −9 meV when stretched, so its dE/d ln V is −0.38 eV and its dE/dP is 10.3 meV per GPa.", "Its elastic constants didn't settle whether the structure is mechanically stable, and these results are for it with its symmetry kept.", "A slope of under 1 eV in the volume is within the method's error, so even its sign is unsure.", "The remaining notes are on the crystal's structure and ground state.", "Learned potentials relaxed some other structures of this formula and put them higher, and DFT didn't calculate them, so one may still be lower."]}, "run_times": {"this_property": ["r²SCAN+rVV10 relaxation in a fixed cell, 8 runs (32 atoms, 48 k-points): from 47 s (6 steps) to 2.4 min (5 steps) on 16 vCPUs, summing to 13 min.", "r²SCAN+rVV10 single point with band energies, 3 runs (32 atoms, 30 k-points): from 17 s (bands at 25 k-points) to 1.7 min (bands at 37 k-points) on 16 vCPUs, summing to 2.9 min.", "Together these used 4.3 vCPU-hours."]}}